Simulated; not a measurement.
{"step": "CH3CCCCH2* → CH3CC* + CH2C*", "covered_by": "AlCl*, 5 in the cell, or 4.9 a nm²", "face": "RhAl(110)", "about": "Part of a network of reactions for the thermal atomic layer deposition of RhAl on itself. The slab was cut from the crystal at rev-vdW-DF2's lattice (a = 2.990 Å), and is 6.4 Å thick, with its lowest 50% of atoms held and Al and Rh outermost. In rev-vdW-DF2 it had the lowest surface energy of 8 endings of 5 low-index faces that aren't polar, each in its smallest cell, at chemical potentials midway between those of the film's equilibria with its two neighbouring solids. In rev-vdW-DF2's tests of this slab with Cl, CO and an adatom, a finer k-mesh than the energies' moved an energy of adsorption by up to 0.04 eV (2.3%), a wider cell (where the site was the same) by 0.009 eV (0.5%), and more held layers by 0.06 eV (3.7%), where the percentages are of those energies' mean size.", "method": "Plane-wave PAW DFT in our DFT code. rev-vdW-DF2 made the structures and vibrations, from starts that learned potentials proposed, and r²SCAN+rVV10, optB88-vdW and RPBE are single points on those structures. optB88-vdW is close kin to rev-vdW-DF2, so their agreement shows little. RPBE has no dispersion, so it binds large fragments too weakly, to the slab and to each other. A star marks what is adsorbed. Energies are electronic, with no zero-point energy unless they say so. PET-MAD ran with D3 dispersion. The slab is Al32Rh32, with its lowest 32 atoms held, in a cell of 1.01 nm² by 25 Å, with a dipole correction. Its k-mesh is 2×2 shifted for structures and 3×3 for energies, which are extrapolated from a Gaussian smearing of 0.2 eV. Each energy had a search for lower electronic states. rev-vdW-DF2's also tested for a magnet, and the other methods have spin only where it found one. In a bond or a structure the slab's atoms are marked (s) and the layer's (l), and z is from the slab's highest atom under the layer alone. Atoms count as bonded within 1.22 times the sum of their covalent radii plus 0.1 Å, and hollows of different stacking aren't told apart. Wavenumbers are with the slab held still, so by the reduced mass the stretch of a bond to one of its atoms is too low, by up to about half where that atom is much the lighter. The layer is held still too, so the stretch of a heavy atom's bond to one of its light atoms can be several times too low. The layer's copies are spectators, and whatever the equation names is added to them. Every structure has that same count, which stay whole on the slab but are arranged anew, and its energy is taken against the layer alone, as its own search arranged it, which needn't be the lowest way. What is added can squeeze the spectators into the rest of a small cell, which can cost more than on a wide face at this coverage. Only a metal atom that is added, bare or in a complex, may bond to spectators, and not if one of its ligands is their like. Any other bond to one counts as another species, and so as another step. Whether such a layer would form, or last at a process's temperature, isn't tested here. Each reactant and product is at its lowest found, in a cell of its own with the whole layer.", "the_layer_alone_in_rev-vdW-DF2": {"copies_by_their_bonds": {"Al to 2 Al and 2 Rh": 5}, "contacts_of_bonding_length_between_copies": {"Al–Cl": 1, "Al–Al": 1}}, "search": "The learned potential PET-MAD began 18 scans and 40 guesses with the bonds half made, tried tops in 64 further arrangements of the spectators, and refined the lowest. A further search put DFT's top on the clean face among the spectators. DFT tried only the lowest few paths, and a lower one may exist. Moves between sites, of the spectators too, are taken to be faster than the step.", "known_errors": ["Against 15 barriers of small molecules on Ru, Rh, Ir and NiAl, derived from measurements (three are those of functionals that match molecular beams, one of them RPBE), the mean absolute error was 0.41 eV (46% of the mean size) in rev-vdW-DF2, 0.50 (55%) in r²SCAN+rVV10, 0.35 (39%) in optB88-vdW and 0.16 (18%) in RPBE. On average rev-vdW-DF2 put the 7 from the gas 0.56 eV (77%) too low, the 5 splittings on the surface 0.29 eV (31%) too low and the 3 recombinations 0.28 eV (22%) too high. In rev-vdW-DF2, 29 differences between them of over 0.2 eV (0.87 on average) were 58% off, and 86% had the right sign. So rev-vdW-DF2 missed our pass mark (0.2 eV and 25%, with differences under 50% off and 85% right in sign). RPBE met it. Trends between faces are barely tested. No measured case had a halogen, a precursor or a large ligand, or was on Mo or a silicide.", "That check is of clean faces. Among spectators only two values were checked, water's binding among O on Ru and CO's barrier to burning among O on Rh (with 0.44 of a layer, against the measured 0.5), and the mean absolute error was 0.18 eV (20% of the mean size) in rev-vdW-DF2, 0.33 (37%) in r²SCAN+rVV10, 0.18 (21%) in optB88-vdW and 0.27 (30%) in RPBE. These are too few for a pass.", "A lower arrangement may exist. A fragment that is no step's reactant has seldom had such a start.", "Of 161 random states and tops on covered faces, a search twice as long from another seed found one lower by over 0.1 eV for 29 (18%), by 1.12 eV at most, and only a higher one for 25. It found one for 1 of the 2 that had none.", "In 14 random cases with no spin in the narrower cells, VASP's r²SCAN+rVV10 gave the saddles' heights over their two ends within 0.008 eV of this program's on average (1.0% of their mean size), and 0.04 eV at worst."], "outcome": "The top is a saddle that was converged on DFT's forces, with a negative curvature along its mode. DFT relaxations from its two sides gave the structures before and after it. Those could stop at 0.05 eV/Å, so either may be a shelf and no true minimum.", "top_above_the_reactants_eV": {"covered": {"rev-vdW-DF2": 1.23, "r²SCAN+rVV10": 1.34, "optB88-vdW": 1.13, "RPBE": 0.96, "range": "0.38 eV, 33% of their mean size (0.21 eV without RPBE)"}, "clean": {"rev-vdW-DF2": 1.35, "r²SCAN+rVV10": 1.41, "optB88-vdW": 1.31, "RPBE": 1.46}}, "top_above_the_products_eV": {"covered": {"rev-vdW-DF2": 1.12, "r²SCAN+rVV10": 1.24, "optB88-vdW": 1.12, "RPBE": 0.99, "range": "0.25 eV, 22% of their mean size (0.12 eV without RPBE)"}, "clean": {"rev-vdW-DF2": 1.08, "r²SCAN+rVV10": 1.15, "optB88-vdW": 1.06, "RPBE": 0.98}}, "reaction_energy_eV": {"covered": {"rev-vdW-DF2": 0.11, "r²SCAN+rVV10": 0.1, "optB88-vdW": 0.01, "RPBE": -0.02, "range": "0.13 eV, of values near zero (0.10 eV without RPBE)", "signs": "too near zero to tell"}, "clean": {"rev-vdW-DF2": 0.27, "r²SCAN+rVV10": 0.26, "optB88-vdW": 0.25, "RPBE": 0.48}}, "rise_of_the_top_from_the_clean_face_eV": {"rev-vdW-DF2": 0.73, "r²SCAN+rVV10": 0.78, "optB88-vdW": 0.74, "RPBE": 1.0, "range": "0.27 eV, 33% of their mean size (0.05 eV without RPBE)", "signs": "agree"}, "rates": {"about": "By transition-state theory, at kT/h over the highest in free energy of the top and the two sides, with no tunnelling, diffusion or count of equivalent paths. Where two fragments meet, a constant is per site, and is to be multiplied by both coverages. The adsorbate's atoms vibrate harmonically on a rigid slab, with imaginary modes and those under 50 cm⁻¹ raised to that, which understates the entropy of what is loosely bound. They leave out the layer's own vibrations and the entropy of its arrangements.", "°C": [200, 300, 400], "forward": {"rev-vdW-DF2_zero_point_change_to_the_top_eV": -0.06, "rev-vdW-DF2_prefactor_over_the_top_at_300_°C_per_s": "1.2e+14", "log10_rate_constant_per_s": {"rev-vdW-DF2": [1.5, 3.8, 5.4], "r²SCAN+rVV10": [0.3, 2.8, 4.6], "optB88-vdW": [2.6, 4.7, 6.2], "RPBE": [4.4, 6.2, 7.4], "range": [4.1, 3.4, 2.8], "range_without_RPBE": [2.3, 1.9, 1.6]}}, "backward": {"rev-vdW-DF2_zero_point_change_to_the_top_eV": -0.01, "rev-vdW-DF2_prefactor_over_the_top_at_300_°C_per_s": "8.6e+12", "log10_rate_constant_per_s": {"rev-vdW-DF2": [1.1, 3.2, 4.6], "r²SCAN+rVV10": [-0.2, 2.1, 3.7], "optB88-vdW": [1.0, 3.1, 4.6], "RPBE": [2.5, 4.3, 5.6], "range": [2.7, 2.2, 1.9], "range_without_RPBE": [1.3, 1.1, 0.9]}}}, "in_rev-vdW-DF2": {"apart": {"CH3CCCCH2*": "C to 1 Rh; C to 1 Al and 1 Rh (×3)", "CH2C*": "C to 1 Al and 2 Rh; C to 1 Rh", "CH3CC*": "C to 1 Al and 2 Rh; C to 1 Rh"}, "along_the_path": {"before": {"eV_against_the_top_on_the_structures_mesh": -1.03, "parting_C4–C5_Å": 1.4, "bonded": "C to 1 Rh (×3); C to 1 Al and 1 Rh"}, "top": {"eV_against_the_top_on_the_structures_mesh": 0.0, "parting_C4–C5_Å": 1.97, "bonded": "C to 1 Rh (×2); C to 1 Al and 2 Rh"}, "after": {"eV_against_the_top_on_the_structures_mesh": -0.58, "parting_C4–C5_Å": 3.12, "bonded": "C to 1 Rh; C to 1 Al and 2 Rh (×2)"}}, "at_the_top": {"bonds_to_the_slab_Å": {"C1–Rh(s)": [2.27], "C4–Al(s)": [1.94], "C4–Rh(s)": [2.21, 2.23], "C5–Rh(s)": [2.0]}, "own_bonds_Å": {"C1–C4": 1.4, "C5–C6": 1.24, "C6–C7": 1.45}, "bader_charge_e": -1.13, "bader_charges_e": {"C1": -0.09, "C4": -0.76, "C5": -0.27, "C6": -0.3, "C7": 0.08}, "work_function_eV": {"the_layer_alone": 5.34, "with_it": 4.19}, "wavenumbers_cm-1": "337i 60 90 108 172 202 211 271 312 333 337 421 489 686 890 970 984 989 1008 1272 1355 1407 1410 1434 2018 2911 2961 2990 3000 3059", "to_the_nearest_spectators_Å": ["H8–Cl(l) 3.01", "H2–Cl(l) 3.18", "H3–Cl(l) 3.43"], "structure_Å": "C1 0.00 0.00 2.03; H2 -0.07 -0.96 2.54; H3 -0.54 0.81 2.52; C4 1.13 0.27 1.24; C5 1.99 1.97 1.74; C6 2.43 2.17 2.88; C7 2.70 2.34 4.29; H8 3.78 2.37 4.52; H9 2.25 3.28 4.67; H10 2.27 1.50 4.87; Rh(s) -0.49 -0.37 -0.16; Al(s) 2.22 -0.62 -0.10; Rh(s) 1.19 2.02 -0.10; Cl(l) 5.37 4.57 3.23; Cl(l) 2.52 -2.51 3.53; Cl(l) -1.68 3.89 3.52"}}, "doubts": ["Some of these results are doubtful; see the notes after them."], "notes_on_the_results": {"doubts": ["In rev-vdW-DF2 2 of 4 starts of CH3CCCCH2* didn't stay as they were. The lowest of those bonded to a spectator, or changed or pushed off one, 0.32 eV below the given state, which may be short-lived."]}, "run_times": ["a search for a fragment's layers with the learned potential PET-MAD (86 atoms): 1,918 s on 16 vCPUs (AMD EPYC).", "anneals by molecular dynamics, and relaxations with a learned potential, and not DFT (74 atoms): 117 s on one shared H100.", "relaxations with a learned potential, and not DFT (74 atoms): 1 s on one shared H100.", "rev-vdW-DF2 relaxation of a slab in our DFT code, 5 runs (74 atoms): 54 to 97 s each on 16 vCPUs (AMD EPYC).", "rev-vdW-DF2 single point on a slab in our DFT code, with a search for lower electronic states, 3 runs (74 to 84 atoms): 17 to 336 s each on 16 vCPUs (AMD EPYC, Intel Xeon).", "a search for a fragment's poses with the learned potential PET-MAD (74 atoms): 368 s on 16 vCPUs (AMD EPYC).", "a search for a step's saddles with the learned potential PET-MAD, 3 runs (74 to 84 atoms): 586 to 734 s each on 16 vCPUs (AMD EPYC, Intel Xeon).", "a search for a fragment's poses among spectators with the learned potential PET-MAD (84 atoms): 418 s on 16 vCPUs (Intel Xeon).", "rev-vdW-DF2 search for a saddle and its ends in our DFT code, with the learned potential PET-MAD choosing the steps, 2 runs (84 atoms): 337 to 632 s each on 16 vCPUs (AMD EPYC).", "r²SCAN+rVV10 single point on a slab in our DFT code, with a search for lower electronic states, 2 runs (74 to 84 atoms): 121 to 305 s each on 16 vCPUs (AMD EPYC, Intel Xeon).", "optB88-vdW single point on a slab in our DFT code, with a search for lower electronic states, 2 runs (74 to 84 atoms): 44 to 46 s each on 16 vCPUs (AMD EPYC).", "RPBE single point on a slab in our DFT code, with a search for lower electronic states, 2 runs (74 to 84 atoms): 31 to 38 s each on 16 vCPUs (AMD EPYC).", "rev-vdW-DF2 force constants of an adsorbate by finite differences in our DFT code, 2 runs (84 atoms): 393 to 1,250 s each on 16 vCPUs (AMD EPYC, Intel Xeon)."]}